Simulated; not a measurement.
{"formula": "CaB3O5(OH)", "space_group": "Pna2_1", "property": "surface energy and band edges", "of": {"face": "(1 1 0)", "termination": "H, with O at 0.25 Å and H at 0.57 Å beneath it as cut"}, "method": {"name": "r²SCAN on a slab, with HSE06 for the band edges that are marked so", "program": "dft", "known_error": "In our tests on ten faces, ionisation energies were on average 0.4 eV off in HSE06 and 0.8 in r²SCAN, and up to 1.1 and 1.7 too low (MgO), and seven faces' affinities 0.3 and 0.4 eV off on average, and up to 0.9 and 1.2; the surface energy is untested."}, "notes": ["The cut parts groups that share a corner in the crystal, and leaves the bridging O on only one of them. Such a face may bond again in a way that wasn't found, and lie much lower.", "The band edges are the crystal's own, and leave out the face's states in the gap.", "The cut isn't flat, but goes round some atoms.", "The cut breaks 6.0 B–O (1.48 to 1.51 Å) and 3.0 Ca–O (2.48 Å) bonds per nm², besides 6.0 H···O (1.98 Å) hydrogen bonds, for the two new faces together.", "The slab is bare and stoichiometric. A learned potential (PET-OMat) chose its cut and starting positions, from which r²SCAN relaxed it, with its middle held. A reconstruction may have been missed.", "The remaining notes are on the crystal's structure and ground state.", "The gap in r²SCAN is typically 20 to 30% too narrow, by our tests."], "caution": "Some of these results are doubtful; see the notes after them.", "structure": {"cell": {"a": 13.479, "b": 6.949, "c": 4.387}, "sites": [["Ca", "4a", 0.0949, 0.205, 0], ["H", "4a", 0.0462, 0.483, 0.4731], ["B", "4a", 0.0716, 0.7128, 0.0333], ["B", "4a", 0.1439, 0.8444, 0.5529], ["B", "4a", 0.2309, 0.5946, 0.8373], ["O", "4a", 0.0319, 0.3463, 0.4561], ["O", "4a", 0.0699, 0.7551, 0.3569], ["O", "4a", 0.0966, 0.8801, 0.848], ["O", "4a", 0.1429, 0.5497, 0.9753], ["O", "4a", 0.1774, 0.0278, 0.4202], ["O", "4a", 0.2325, 0.7216, 0.5982]], "relaxed_in": "r²SCAN", "starting_structure": "a calculated one from the Materials Project", "slab": {"atoms": 132, "thickness_A": 18.5, "surface_cell": {"a": 4.39, "b": 15.17, "gamma": 90.0}}}, "values": {"surface_energy_J_per_m2": 0.75, "ionisation_energy_eV": 7.39, "electron_affinity_eV": 1.1, "ionisation_energy_hse06_eV": 8.25, "electron_affinity_hse06_eV": 0.7, "gap_at_face_eV": 4.68, "filled_surface_states_above_valence_top_eV": 1.26, "empty_surface_states_below_conduction_bottom_eV": 0.36, "tensile_surface_stress_averaged_over_directions_N_per_m": -0.2, "outer_atoms_move_out_from_slab_middle_A": {"H": 0.0}}, "ground_state": {"method": "r²SCAN", "program": "dft", "energy_above_hull_meV_per_atom": 0, "magnetic_order": "none"}, "notes_on_the_results": {"notes": ["Relaxing forms new H–O bonds of 0.96 Å.", "It moves H atoms by up to 1.8 Å, so the values are of a face that has rearranged, and may no longer end as it was cut.", "The lowest of the face's empty states lies only 1.46 eV under the vacuum level, and so may reach well outside the face.", "The face's states suggest that broken B–O bonds are left dangling, and a face that rebonds can have a far lower energy and other band edges.", "The gap is wider than any in our tests, so the band edges may be off by more than in those."]}, "run_times": {"this_property": ["The learned potential PET-OMat, first guess at the structure, which DFT may not use (44 atoms): 20 s on 4 vCPUs (Intel Xeon).", "The learned potential PET-OMat, screening and relaxations of candidate slabs, 4 runs: from 2.7 min (at most 128 atoms, 1 face) to 15 min (at most 200 atoms, 9 faces) on 16 vCPUs, summing to 29 min.", "r²SCAN relaxation in a fixed cell, 6 runs (cell with vacuum): from 22 s (44 atoms, 12 k-points, 7 steps) to 86 s (132 atoms, 8 k-points, 9 steps) on 16 vCPUs, summing to 5.5 min.", "r²SCAN single point, 8 runs (cell with vacuum): from 12 s (88 atoms, 3 k-points) to 61 s (132 atoms, 10 k-points) on 16 vCPUs (AMD EPYC), summing to 4.0 min.", "r²SCAN single point, 4 runs (44 atoms): from 21 s (30 k-points) to 35 s (40 k-points) on 4 vCPUs, summing to 1.7 min.", "r²SCAN single point with band energies, 3 runs (cell with vacuum): from 72 s (88 atoms, 15 k-points, bands at 26 k-points) to 2.5 min (132 atoms, 10 k-points, bands at 21 k-points) on 16 vCPUs (AMD EPYC), summing to 6.3 min.", "r²SCAN single point with band energies, 2 runs (44 atoms, bands at 1 k-point): 18 s (18 k-points) and 23 s (30 k-points) on 4 vCPUs (AMD EPYC).", "HSE06 single point with band energies (44 atoms, 18 k-points, bands at 1 k-point): 34 s on 16 vCPUs (AMD EPYC).", "HSE06 single point, 3 runs (cell with vacuum): from 32 s (44 atoms, 6 k-points) to 65 s (88 atoms, 3 k-points) on 16 vCPUs (AMD EPYC), summing to 2.4 min.", "Together these used 13 vCPU-hours.", "These runs were for 3 cuts of its faces together."]}}